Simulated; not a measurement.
{"step": "cyclo[C(O)CCCHCHCHCHCH]* → CCCHCHCHCHCHCO*", "face": "Cu(111)", "about": "Part of a network of reactions for the thermal atomic layer deposition of Cu on itself. The slab was cut from the crystal at rev-vdW-DF2's lattice (a = 3.608 Å), and is 6.2 Å thick, with its lowest 50% of atoms held. In rev-vdW-DF2's tests of this slab with Cl, CO and an adatom, a finer k-mesh than the energies' moved an energy of adsorption by up to 0.02 eV (1.4%), a wider cell (where the site was the same) by 0.03 eV (2.2%), and more held layers by 0.04 eV (3.0%), where the percentages are of those energies' mean size.", "method": "Plane-wave PAW DFT in our DFT code. rev-vdW-DF2 made the structures and vibrations, from starts that learned potentials proposed, and r²SCAN+rVV10, optB88-vdW and RPBE are single points on those structures. optB88-vdW is close kin to rev-vdW-DF2, so their agreement shows little, and RPBE has no dispersion, so it binds large fragments too weakly. A star marks what is adsorbed. Each fragment is alone in its cell on a clean face, where a film that grows is crowded and rough. Energies are electronic, with no zero-point energy unless they say so. The slab is Cu64, with its lowest 32 atoms held, in a cell of 0.90 nm² by 22.5 Å, with a dipole correction. Its k-mesh is 2×2 shifted for structures and 4×4 shifted for energies, which are extrapolated from a Gaussian smearing of 0.2 eV. Each energy had a search for lower electronic states. rev-vdW-DF2's also tested for a magnet, and the other methods have spin only where it found one. Wavenumbers are with the slab held still, so by the reduced mass the stretch of a bond to one of its atoms is too low, by up to about half where that atom is much the lighter. Reactants and products are each at their lowest found, and apart, from runs that aren't among those timed here. Atoms count as bonded within 1.22 times the sum of their covalent radii plus 0.1 Å, and hollows of different stacking aren't told apart.", "search": "The learned potential PET-MAD began 18 scans and 40 guesses with the bonds half made, and refined the lowest, which it also tried at 24 other places. Another learned potential climbed from 32 copies of the lowest tops. DFT tried 3 of the lowest paths, and a lower one may exist. Moves between sites and conformers are taken to be faster than the step. One calculator jumped between all these structures, which is the likely cause of any warning on its trajectory's energy.", "known_errors": ["Against 15 barriers of small molecules on Ru, Rh, Ir and NiAl, derived from measurements (three are those of functionals that match molecular beams, one of them RPBE), the mean absolute error was 0.41 eV (46% of the mean size) in rev-vdW-DF2, 0.50 (55%) in r²SCAN+rVV10, 0.35 (39%) in optB88-vdW and 0.16 (18%) in RPBE. On average rev-vdW-DF2 put the 7 from the gas 0.56 eV (77%) too low, the 5 splittings on the surface 0.29 eV (31%) too low and the 3 recombinations 0.28 eV (22%) too high. In rev-vdW-DF2, 29 differences between them of over 0.2 eV (0.87 on average) were 58% off, and 86% had the right sign. So rev-vdW-DF2 missed our pass mark (0.2 eV and 25%, with differences under 50% off and 85% right in sign). RPBE met it. Trends between faces are barely tested. No measured case had a halogen, a precursor or a large ligand, or was on Mo or a silicide.", "A random 162 steps were searched again on PET-MAD alone, about three times as hard and from another seed. In rev-vdW-DF2 its top was over 0.1 eV lower (about 14% of a typical barrier) in 24, and that much higher in 11. Only 10 of the lower ones were converged saddles that lead to the products, and those were at most 0.5 eV lower.", "As a test of the program alone, VASP made r²SCAN+rVV10 single points on the same structures for 1099 steps of smaller fragments without spin. Its barriers differed from our DFT code's by a mean 0.004 eV (0.6% of their mean size), and by at most 0.03."], "outcome": "The top is a saddle that was converged on DFT's forces, with a negative curvature along its mode. DFT relaxations from its two sides gave the structures before and after it. Those could stop at 0.05 eV/Å, so either may be a shelf and no true minimum.", "reaction_energy_eV": {"rev-vdW-DF2": 0.29, "r²SCAN+rVV10": 0.09, "optB88-vdW": 0.23, "RPBE": 0.5, "range": "0.41 eV, 148% of their mean size (0.20 eV without RPBE)", "signs": "agree"}, "in_rev-vdW-DF2": {"apart": {"cyclo[C(O)CCCHCHCHCHCH]*": "C to 3 Cu (×2); C to 1 Cu (×3)", "CCCHCHCHCHCHCO*": "C to 3 Cu (×2); C to 1 Cu (×3); O to 1 Cu"}, "along_the_path": {"before": {"eV_against_the_top_on_the_structures_mesh": -1.51, "parting_C2–C3_Å": 1.5, "bonded": "C to 3 Cu (×2); C to 1 Cu (×2)"}, "top": {"eV_against_the_top_on_the_structures_mesh": 0.0, "parting_C2–C3_Å": 2.12, "bonded": "O to 1 Cu; C to 2 Cu; C to 3 Cu; C to 1 Cu (×4)"}, "after": {"eV_against_the_top_on_the_structures_mesh": -0.69, "parting_C2–C3_Å": 3.04, "bonded": "O to 1 Cu; C to 2 Cu (×2); C to 3 Cu; C to 1 Cu"}}, "at_the_top": {"bonds_to_the_slab_Å": {"O1–Cu(s)": [2.06], "C2–Cu(s)": [2.27, 2.34], "C3–Cu(s)": [2.0, 2.01, 2.27], "C4–Cu(s)": [2.03], "C5–Cu(s)": [2.27], "C9–Cu(s)": [2.25], "C13–Cu(s)": [2.28]}, "own_bonds_Å": {"O1–C2": 1.25, "C3–C4": 1.31, "C4–C5": 1.42, "C5–C7": 1.4, "C7–C9": 1.44, "C9–C11": 1.41, "C2–C13": 1.42, "C11–C13": 1.43}, "bader_charge_e": -1.15, "bader_charges_e": {"O1": -1.08, "C2": 0.67, "C3": -0.3, "C4": -0.34, "C5": -0.03, "C7": -0.05, "C9": -0.09, "C11": -0.06, "C13": -0.09}, "work_function_eV": {"clean": 5.02, "with_it": 4.47}, "d_band_centre_of_the_bonded_atoms_when_clean_eV": -2.44, "largest_move_of_a_slab_atom_Å": 0.17, "wavenumbers_cm-1": "408i 67 109 120 143 168 177 212 238 268 296 357 382 414 424 499 520 635 704 727 745 792 838 883 899 936 980 1135 1237 1301 1357 1373 1426 1434 1464 1475 1633 2994 3010 3024 3034 3045"}}, "run_times": ["a search for a fragment's poses with the learned potential PET-MAD (78 atoms): 886 s on 16 vCPUs (Intel Xeon).", "a search for a step's saddles with the learned potential PET-MAD (78 atoms): 1,070 s on 16 vCPUs (Intel Xeon).", "rev-vdW-DF2 search for a saddle and its ends in our DFT code, with the learned potential PET-MAD choosing the steps, 2 runs (78 atoms): 881 to 1,670 s each on 16 vCPUs (AMD EPYC, Intel Xeon).", "rev-vdW-DF2 relaxation of a slab in our DFT code (64 atoms): 33 s on 16 vCPUs (AMD EPYC).", "rev-vdW-DF2 single point on a slab in our DFT code, with a search for lower electronic states, 3 runs (64 to 78 atoms): 61 to 340 s each on 16 vCPUs (AMD EPYC, Intel Xeon).", "r²SCAN+rVV10 single point on a slab in our DFT code, with a search for lower electronic states, 2 runs (64 to 78 atoms): 156 to 583 s each on 16 vCPUs (AMD EPYC, Intel Xeon).", "optB88-vdW single point on a slab in our DFT code, with a search for lower electronic states, 2 runs (64 to 78 atoms): 51 to 54 s each on 16 vCPUs (AMD EPYC).", "RPBE single point on a slab in our DFT code, with a search for lower electronic states, 2 runs (64 to 78 atoms): 42 to 57 s each on 16 vCPUs (AMD EPYC).", "searches for saddles and their ends with a learned potential, and not DFT (78 atoms): 24 s on one shared H100.", "rev-vdW-DF2 force constants of an adsorbate by finite differences in our DFT code, 3 runs (78 atoms): 494 to 650 s each on 16 vCPUs (AMD EPYC, Intel Xeon)."]}